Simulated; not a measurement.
{"formula": "ZnS", "space_group": "P3m1", "property": "orbital make-up of the electronic states", "method": {"name": "r²SCAN, with Löwdin's projections of the states", "program": "our DFT code", "known_error": "In our tests on 61 crystals, our DFT code and VASP agreed within 0.05 eV on a centre and 1 point on a share nine times in ten, but another choice of orbitals often changes a share by 10 to 60% of itself, and typically moves a centre by 0.1 eV, or by 0.3 for an early metal's d and 0.7 for a metal's p."}, "notes": ["Our DFT code projects the states on free atoms' orbitals, made orthogonal by Löwdin's method, and our own script averages over energy, so counts and shares are approximate.", "A shell's centre is the mean energy of the middle 80% of its filled states, over all its element's atoms, and its marks are the means around their 10% and 90% points. Its count includes its share of the bonds, so a formally empty shell has one too.", "In our tests against measurement (in arXiv:1505.05245 and arXiv:2007.11150), r²SCAN put the d states of Zn and Cd 1.6 to 3.2 eV too high.", "Energies are from the valence-band top, and states are counted down to −17 eV. A shell may have gaps between its marks, so its centre is a mean and needn't be a level. Weight in a distant band can pull a mark far out, and the centre too.", "The shares of the highest filled and the lowest empty state are means over any states that are degenerate with them. Those within 0.3 eV can differ, since a flatter band nearby can outweigh that state.", "The remaining notes are on the crystal's structure and ground state.", "The gap in r²SCAN is typically 20 to 30% too narrow, by our tests."], "caution": "Some of these results are doubtful; see the notes after them.", "structure": {"cell": {"a": 3.811, "c": 49.799}, "sites": [["Zn", "1a", 0, 0, 0], ["Zn", "1a", 0, 0, 0.1251], ["Zn", "1a", 0, 0, 0.2503], ["Zn", "1a", 0, 0, 0.4377], ["Zn", "1a", 0, 0, 0.6252], ["Zn", "1a", 0, 0, 0.8126], ["Zn", "1b", "1/3", "2/3", 0.0626], ["Zn", "1b", "1/3", "2/3", 0.3127], ["Zn", "1b", "1/3", "2/3", 0.5002], ["Zn", "1b", "1/3", "2/3", 0.6876], ["Zn", "1b", "1/3", "2/3", 0.8751], ["Zn", "1c", "2/3", "1/3", 0.1877], ["Zn", "1c", "2/3", "1/3", 0.3752], ["Zn", "1c", "2/3", "1/3", 0.5627], ["Zn", "1c", "2/3", "1/3", 0.7501], ["Zn", "1c", "2/3", "1/3", 0.9375], ["S", "1a", 0, 0, 0.0469], ["S", "1a", 0, 0, 0.172], ["S", "1a", 0, 0, 0.2971], ["S", "1a", 0, 0, 0.4846], ["S", "1a", 0, 0, 0.672], ["S", "1a", 0, 0, 0.8594], ["S", "1b", "1/3", "2/3", 0.1095], ["S", "1b", "1/3", "2/3", 0.3596], ["S", "1b", "1/3", "2/3", 0.547], ["S", "1b", "1/3", "2/3", 0.7345], ["S", "1b", "1/3", "2/3", 0.9219], ["S", "1c", "2/3", "1/3", 0.2346], ["S", "1c", "2/3", "1/3", 0.4221], ["S", "1c", "2/3", "1/3", 0.6095], ["S", "1c", "2/3", "1/3", 0.797], ["S", "1c", "2/3", "1/3", 0.9844]], "relaxed_in": "r²SCAN", "starting_structure": "a calculated one from the Materials Project"}, "values": {"filled_shells": {"Zn 3d": {"electrons_per_atom": 10.0, "centre_eV": -6.13, "lower_mark_eV": -6.5, "upper_mark_eV": -5.2}, "S 3p": {"electrons_per_atom": 5.2, "centre_eV": -2.62, "lower_mark_eV": -5.8, "upper_mark_eV": -0.8}}, "shares_within_0.3_eV_of_the_valence_band_top_percent": {"S 3p": 88, "Zn 3d": 10, "the rest": 2}, "shares_within_0.3_eV_of_the_conduction_band_bottom_percent": {"S 3p": 5, "the rest": 95}, "shares_of_the_highest_filled_state_percent": {"S 3p": 89, "Zn 3d": 10, "the rest": 1}, "shares_of_the_lowest_empty_state_percent": {"the rest": 100}}, "ground_state": {"method": "r²SCAN", "program": "our DFT code", "energy_above_hull_meV_per_atom": 0, "magnetic_order": "none"}, "notes_on_the_results": {"notes": ["The rest of the states lies in shells that aren't named, such as most elements' outer s, or in no orbital, as between the atoms. At the conduction-band bottom it is so large that the named shells are a poor description. Most metals' empty p shells aren't projected on, so their neighbours' counts and shares take in part of that weight."]}, "run_times": {"this_property": ["Our DFT code, r²SCAN single point with density of states (32 atoms, 192 k-points, 867-point k-mesh for the density of states): 3.3 min on 16 vCPUs (AMD EPYC)."]}}